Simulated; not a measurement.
{"property": "adsorption energy", "adsorbate": "aniline", "adsorbate_name": "aniline", "adsorbate_formula": "C6H7N", "surface": "bare TaC(100)", "series": ["Adsorption of aniline on the bare (100) faces of cubic nitrides and carbides, changing the compound"], "definition": "The energy of the slab with one adsorbate, less those of the relaxed clean slab and the free adsorbate, so that a negative one means binding. It has no zero-point, thermal or spin–orbit term.", "method": "Plane-wave PAW DFT, with a dipole correction and Gaussian smearing of 0.2 eV, extrapolated to none. r²SCAN+rVV10 relaxed the slabs at a cutoff of 570 eV with a shifted 3×3 mesh, and their energies are single points with a shifted 4×4 mesh. rev-vdW-DF2 and vdW-DF2 each relaxed the lowest structure and its references again, with no search of its own (so a looser form may be lower in it) and with the slab scaled to its own lattice, at 510 eV (570 for vdW-DF2). The free adsorbate is in a box, at Γ with 0.01 eV of smearing, relaxed from a conformer that the learned potential OrbMol chose. The DFT code's cutoffs are the middle of a smooth edge, and its single points have its search for lower electronic states. The slab's runs have no spin.", "slab": "The slab was cut from the bulk crystal, with 4 atomic layers. The lowest 2 are held at the bulk's places. Its cell has 52 Ta and 52 C, and one adsorbate on one side, which is 0.78 per nm².", "search": "The learned potential PET-MAD with D3 and another learned potential proposed poses from 240 starts and 64 further moves. DFT took a few steps in 10 trials, and went on to relax 5. The search was for the whole molecule, and didn't look for its reactions, whose products may lie much lower. Starts were put in contact, so a barrier may lie between the gas and a structure here.", "known_errors": "Against 5 measured energies of small molecules on RuO₂, IrO₂ and TiN, r²SCAN+rVV10 failed our check. It missed them by 0.47 eV on average (41% of their mean), mostly binding too strongly. The other methods' errors in the energies were 31% in rev-vdW-DF2, 17% in vdW-DF2 and 36% in RPBE. Against the RPA on its own structures, on Cu, Ru, Mo and TiN, r²SCAN+rVV10 bound molecules more strongly by 0.42 eV on average (44%, in 38 cases), and atoms and radicals by 0.45 eV (12%, in 17). rev-vdW-DF2 did so by 21% and 13%. In 70 random cases, two searches that were at least as thorough as this one differed by over 0.05 eV in five (by up to 1.2 eV, or about 50%), and in a sixth only one of them found a minimum with the molecule whole. So a lower structure is missed in a few per cent or more. In 25 cases, 1.3 to 2 times the area moved the energy by 0.02 eV on average (1%), and 0.19 at most. On ten metallic faces two more held layers moved CO's and O's energies by 0.06 eV on average (2%), and by 0.13 at most.", "adsorption_energy_eV": {"r²SCAN+rVV10": -1.56, "rev-vdW-DF2": -1.39, "vdW-DF2": -1.09}, "agreement": "The 3 functionals agree on the sign. They span 0.47 eV, or 30% of r²SCAN+rVV10's value.", "log10_of_the_desorption_rate_per_s": {"about": "Only an estimate, which takes the binding energy for the barrier. Its prefactor of 1e16 per second is assumed, and could be off by two or three powers of ten. Each 0.1 eV of error in the energy is about another, and r²SCAN+rVV10 mostly binds too strongly, so the true rate is probably higher, and may lie outside the range. A reaction may come first.", "150 °C": {"r²SCAN+rVV10": -3, "range_over_the_functionals": [-3, 3]}, "300 °C": {"r²SCAN+rVV10": 2, "range_over_the_functionals": [2, 6]}}, "in_r²SCAN+rVV10": {"geometry": {"about": "A bond here is a distance within 0.4 Å of the sum of two covalent radii, or 0.3 Å with H.", "binding": "Its N is bonded to 1 Ta of the surface.", "bonds_to_the_surface": {"adsorbate N (which had bonds to 1 C and 2 H) to surface Ta (which had 5 C among its neighbours)": {"ang": [2.41], "bond_index_ICOBI": [0.3]}}, "height_of_its_lowest_N_over_the_outermost_C_and_Ta_ang": 2.37, "its_most_changed_bonds_free_and_adsorbed_ang": {"C–N": [[1.39, 1.425]], "C–C": [[1.399, 1.387], [1.386, 1.393], [1.386, 1.392], [1.39, 1.393]]}, "angles_free_and_adsorbed_deg": {"at its bonded N": [[112.3, 115.4, 115.4], [109.2, 112.3, 112.7]]}, "largest_move_in_the_slab_but_for_H_ang": {"Ta": 0.06}, "shortest_distance_to_its_periodic_images_ang": 6.25}, "parts_of_the_energy_eV": {"straining_the_slab": 0.1, "straining_the_adsorbate": 0.05, "between_its_periodic_images_without_the_slab": 0.0, "joining_the_two_in_those_shapes": -1.71}, "rVV10's_term_within_the_whole_eV": -0.58, "bader_charges_e": {"net_on_the_adsorbate's_atoms": 0.0, "at_its_closest_bonds_before_and_after": {"adsorbate N (which had bonds to 1 C and 2 H)": [-1.15, -1.17], "surface Ta (which had 5 C among its neighbours)": [1.98, 2.05]}}, "dipole_of_the_free_adsorbate_debye": 1.7, "work_function_clean_and_covered_eV": [3.62, 2.99], "d_band_centre_of_the_clean_site_from_the_fermi_level_eV": {"Ta": 0.38}, "other_relaxed_structures": [{"binding": "4 of its C are each bonded to 1 Ta of the surface.", "closest_bonds": ["adsorbate C (which had bonds to 2 C and 1 H) to surface Ta (which had 5 C among its neighbours), 2.35 Å", "adsorbate C (which had bonds to 2 C and 1 H) to surface Ta (which had 5 C among its neighbours), 2.37 Å"], "energy_from_the_same_zero_eV": -0.97}], "structure": {"about": "In Å, from the slab's nearest atom, with z along the outward normal.", "cell_ang": [[11.354, 0.0, 0.0], [0.0, 11.354, 0.0], [0.0, 0.0, 28.0]], "adsorbate": ["N -0.07 0.08 2.41", "C -0.69 1.26 2.91", "C 0.08 2.38 3.20", "C -0.54 3.59 3.50", "C -1.93 3.69 3.52", "C -2.70 2.55 3.26", "C -2.09 1.34 2.95", "H -0.57 -0.76 2.67", "H 0.90 0.00 2.70", "H 1.16 2.31 3.16", "H 0.07 4.46 3.70", "H -2.41 4.63 3.73", "H -3.78 2.61 3.29", "H -2.68 0.46 2.76"], "nearest_atoms_of_the_slab": ["Ta 0.00 0.00 0.00", "C -2.20 -0.44 0.12", "C 2.19 0.45 0.13", "C -0.44 2.20 0.07", "Ta -2.63 1.76 -0.04", "C 0.43 -2.19 0.14", "Ta 1.75 2.63 -0.06", "C -3.06 3.94 0.11", "C -4.81 1.31 0.13", "Ta -1.76 -2.63 -0.06", "Ta -4.38 -0.87 -0.06", "Ta -0.87 4.38 -0.06", "Ta 2.63 -1.75 -0.06", "Ta -5.25 3.50 -0.06", "C 1.31 4.81 0.13"]}}, "as_the_other_functionals_relaxed_it": {"rev-vdW-DF2": {"lattice_longer_by_percent": 0.2, "bond_from_its_N_to_Ta_ang": 2.41}, "vdW-DF2": {"lattice_longer_by_percent": 2.3, "bond_from_its_N_to_Ta_ang": 2.49}}, "orbital_levels_from_the_vacuum_eV": {"about": "An empty level within 1.2 eV of the vacuum is left out.", "r²SCAN+rVV10": {"free_adsorbate": {"highest_filled": -5.13}}}, "runs_below": "They are those on the slab with its adsorbate, and any that ran out of memory. The references' had like inputs, and are left out with their warnings. The first steps were stopped after six on purpose, which the DFT code can call a failure.", "run_times": ["run in the DFT code that needed more memory, 14 runs: 198 to 897 s each on 8 vCPUs (AMD EPYC, Intel Xeon).", "relaxations with a learned potential, and not DFT (118 atoms): 35 s on one shared H100.", "search for poses with the learned potential PET-MAD-S 1.6.0 and D3 (118 atoms): 1,438 s on 16 vCPUs (AMD EPYC).", "r²SCAN+rVV10 first steps from several poses in the DFT code, 3 runs (118 atoms): 1,823 to 1,957 s each on 16 vCPUs (AMD EPYC, Intel Xeon).", "r²SCAN+rVV10 relaxation, 5 runs (118 atoms): 689 to 2,669 s each on 16 vCPUs (AMD EPYC, Intel Xeon).", "run in the DFT code that needed more memory, 2 runs: 794 to 1,118 s each on 16 vCPUs (AMD EPYC).", "r²SCAN+rVV10 single point (118 atoms): 762 s on 32 vCPUs (Intel Xeon).", "r²SCAN+rVV10 single point (118 atoms): 2,008 s on 16 vCPUs (AMD EPYC).", "rev-vdW-DF2 relaxation (118 atoms): 2,012 s on 16 vCPUs (Intel Xeon).", "rev-vdW-DF2 single point (118 atoms): 519 s on 16 vCPUs (Intel Xeon).", "vdW-DF2 relaxation (118 atoms): 5,476 s on 16 vCPUs (Intel Xeon).", "vdW-DF2 single point (118 atoms): 508 s on 16 vCPUs (Intel Xeon)."]}